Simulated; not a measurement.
{"formula": "VPd5Pt4", "space_group": "C2/m", "property": "electric field gradients and quadrupole couplings", "method": {"name": "r²SCAN", "program": "our DFT code", "known_error": "These runs use our DFT code's usual PAW data, as the ground state did."}, "notes": ["The gradients are for atoms at rest. Vzz is the tensor's principal value of largest size. A coupling is the size of eQVzz/h, for the isotope's tabulated quadrupole moment Q (Stone, IAEA, INDC(NDS)-0833, 2021). A site's number counts its element's sites in the structure's order.", "Spin–orbit coupling is left out, which can move the gradients at and beside Pt. In our tests it moved some heavy elements' by next to nothing, and Bi's in Bi₂Se₃ by over half.", "The gradients are those of the magnetic state, whose order, uneven filling of the orbitals or slight distortion can give a site a gradient or an asymmetry that the structure's symmetry forbids. Where it makes a site's atoms differ, the largest is given. An NQR line leaves out the hyperfine field of that order, which would split it.", "The remaining notes are on the crystal's structure and ground state.", "r²SCAN can give a metal moments that are too large, or that the real one lacks, and can choose the wrong order."], "caution": "Some of these results are doubtful; see the notes after them.", "structure": {"cell": {"a": 14.314, "b": 2.757, "c": 7.816, "beta": 105.32}, "sites": [["V", "2a", 0, 0, 0], ["Pd", "2c", 0, 0, 0.5], ["Pd", "4i", 0.1988, 0, 0.6008], ["Pd", "4i", 0.4042, 0, 0.1931], ["Pt", "4i", 0.1986, 0, 0.097], ["Pt", "4i", 0.4016, 0, 0.711]], "relaxed_in": "r²SCAN", "starting_structure": "a calculated one from the Alexandria database"}, "values": {"sites": {"V": {"Vzz_1e21_V_per_m2": 3.54, "asymmetry": 0.28, "isotope": "51V", "quadrupole_coupling_size_MHz": 4.45, "highest_NQR_line_MHz": 0.946}, "Pd1": {"Vzz_1e21_V_per_m2": 1.65, "asymmetry": 0.55, "isotope": "105Pd", "quadrupole_coupling_size_MHz": 26.3, "highest_NQR_line_MHz": 7.51}, "Pd2": {"Vzz_1e21_V_per_m2": -2.0, "asymmetry": 0.43, "isotope": "105Pd", "quadrupole_coupling_size_MHz": 31.9, "highest_NQR_line_MHz": 9.25}, "Pd3": {"Vzz_1e21_V_per_m2": 5.81, "asymmetry": 0.46, "isotope": "105Pd", "quadrupole_coupling_size_MHz": 92.7, "highest_NQR_line_MHz": 26.8}, "Pt1": {"Vzz_1e21_V_per_m2": 5.35, "asymmetry": 0.65, "Vzz_axis": "along a"}, "Pt2": {"Vzz_1e21_V_per_m2": 6.38, "asymmetry": 0.41, "Vzz_axis": "at 55° to its shortest bond (to Pd)"}}}, "ground_state": {"method": "r²SCAN", "program": "our DFT code", "energy_above_hull_meV_per_atom": 17, "magnetic_order": "antiferromagnetic"}, "notes_on_the_results": {"notes": ["At Pt1, a coarser mesh of k-points changes the gradient by 10%.", "By Löwdin's projections in our DFT code, Pt1's d orbitals hold 8.95 electrons, and dxy + dx²−y² − (dxz + dyz)/2 − dz² is +0.04, with z along the axis of Vzz; Pt2's d orbitals hold 8.94 electrons, and dxy + dx²−y² − (dxz + dyz)/2 − dz² is −0.03, with z along the axis of Vzz. These counts move charge from anions to cations, so they compare only between sites with like neighbours, and to about 0.03 electron. A positive imbalance makes Vzz more positive, but uneven p orbitals, which aren't counted, often outweigh it.", "The gradient at Pd1, Pd2, Pd3, Pt1 and Pt2 is what is left of large parts that cancel. In our repeats of gradients over 0.3 × 10²¹ V/m² that passed our other checks, our DFT code's and VASP's sizes differed by over a quarter at 3 of 36 sites of Pd.", "At V, Pd1, Pd2 and Pd3, a coarser mesh of k-points may change the gradient by up to a quarter, or by 0.04 × 10²¹ V/m² where it is small.", "We haven't compared a gradient at Pt1 and Pt2 with measurement, so the known error doesn't cover it."]}, "run_times": {"this_property": ["Our DFT code, r²SCAN single point with electric field gradients (20 atoms, 672 k-points, spin-polarised): 3.8 min on 60 vCPUs (Intel Xeon).", "Our DFT code, r²SCAN single point with electric field gradients on a coarser k-mesh as a check (20 atoms, 315 k-points, spin-polarised): 4.2 min on 16 vCPUs (Intel Xeon).", "Our DFT code, r²SCAN single point (20 atoms, 315 k-points, spin-polarised): 5.0 min on 16 vCPUs (AMD EPYC).", "Together these used 6.3 vCPU-hours."]}}